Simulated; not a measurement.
{"formula": "FeAlO3", "space_group": "Pnma", "property": "magnetic ground state among collinear orders", "method": {"name": "r²SCAN+U (U = 2.5 eV on Fe)", "program": "dft", "known_error": "On oxides and halides with a U in our tests, it told rightly whether a magnet has a net moment or is an antiferromagnet in 158 of 184, missed measured ordered moments by 0.3 μB on average, and gave an order to 10 of 11 that really have none. Its competing phases and elements may have used any of our builds. Put on one zero, their energies agreed within 0.13 meV per atom in nine of ten, but about one magnetic run in fifty ended in another state."}, "notes": ["The moments are spins alone, and a site's is that within a sphere whose radius is about 0.4 of its atom's shortest bond.", "A label such as O1 counts that element's sites, in the structure's order.", "In our tests on oxides, the gap in r²SCAN with a U missed measured ones by 0.5 eV on average, and was about as often too wide as too narrow."], "caution": "Some of these results are doubtful; see the notes after them.", "structure": {"cell": {"a": 5.071, "b": 7.271, "c": 4.814}, "sites": [["Fe", "4c", 0.0635, 0.25, 0.4754], ["Al", "4a", 0, 0, 0], ["O", "4c", 0.4379, 0.25, 0.639], ["O", "8d", 0.1942, 0.572, 0.6907]], "relaxed_in": "r²SCAN+U (U = 2.5 eV on Fe)", "starting_structure": "a calculated one from the Alexandria database"}, "values": {"magnetic_order": "antiferromagnetic", "kind_of_order_is_decided_in_this_method": true, "net_moment_μB_per_formula_unit": 0.0, "site_moments_μB": {"Fe": [3.91, -3.91], "O1": [0.04, -0.04], "O2": [0.06, -0.06]}, "list_of_orders": [{"order": "the ground state's order (spins opposed in all of the Fe–Fe pairs at 3.33 Å, all at 3.68 Å and none at 3.70 Å)", "energy_meV_per_magnetic_atom": -79}, {"order": "spins opposed in all of the Fe–Fe pairs at 3.33 Å, all at 3.68 Å and half at 3.70 Å", "energy_meV_per_magnetic_atom": -73}, {"order": "spins opposed in all of the Fe–Fe pairs at 3.33 Å, all at 3.68 Å and all at 3.70 Å", "energy_meV_per_magnetic_atom": -66}, {"order": "spins opposed in none of the Fe–Fe pairs at 3.33 Å, all at 3.68 Å and half at 3.70 Å", "energy_meV_per_magnetic_atom": -64}, {"order": "parallel spins", "energy_meV_per_magnetic_atom": 0}]}, "measured": ["Measured on FeAlO3 (orthorhombic, Pna21): saturation moment per atom 0.08 μB (powder, approximate, spontaneous magnetization per Fe)."], "ground_state": {"method": "r²SCAN+U", "program": "dft", "energy_above_hull_meV_per_atom": 74}, "notes_on_the_results": {"notes": ["By their coarse meshes of k-points, the list's energies can be several meV off.", "Another structure of this formula, one from the Materials Project in space group Pna2_1, lies 53 meV per atom below the crystal.", "Spins are opposed in all of the Fe–Fe pairs at 3.34 Å and in all at 3.66 Å. The spins form alternating (001) layers, 2.4 Å apart.", "This is the lowest state found from 15 collinear starts. The list's distances and energies, per Fe, are from rougher runs with fewer k-points, on the structure relaxed from parallel spins. With the two compared states relaxed and with the full k-points, this state lies 84 meV per Fe below parallel spins. The list leaves out further states, from −45 up."]}}